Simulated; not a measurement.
{"formula": "Mn3GeO6", "space_group": "R3", "property": "orbital make-up of the electronic states", "method": {"name": "r²SCAN+U (U = 1.7 eV on Mn), with Löwdin's projections of the states", "program": "our DFT code", "known_error": "In our tests on eleven compounds of Cr to Ni, VASP's U, which acts on other orbitals than our DFT code's, gave the d states 1 to 9 points more of the valence edge, in one made the lowest empty state another band's, and moved the d states' centre up by up to 0.4 eV and the anion's p down by up to 0.6 in the five where those were compared, while another choice of orbitals often changes a share by 10 to 60% of itself."}, "notes": ["Our DFT code projects the states on free atoms' orbitals, made orthogonal by Löwdin's method, and our own script averages over energy, so counts and shares are approximate.", "A shell's centre is the mean energy of the middle 80% of its filled states, over all its element's atoms, and its marks are the means around their 10% and 90% points. Its count includes its share of the bonds, so a formally empty shell has one too.", "What a shell has below the lowest energy that is counted, as in the 2s bands of N, O and F, is left out, so its count can be short.", "Energies are from the valence-band top, and states are counted down to −12 eV, or −17 for Ge 4s. A shell may have gaps between its marks, so its centre is a mean and needn't be a level. Weight in a distant band can pull a mark far out, and the centre too.", "The U lowers the filled states of the shell that it acts on and raises the empty ones, so these figures depend on its size.", "The shares of the highest filled and the lowest empty state are means over any states that are degenerate with them. Those within 0.3 eV can differ, since a flatter band nearby can outweigh that state.", "The rest of the states lies in shells that aren't named, such as most elements' outer s, or in no orbital, as between the atoms. Most metals' empty p shells aren't projected on, so their neighbours' counts and shares take in part of that weight.", "The remaining notes are on the crystal's structure and ground state.", "In our tests on oxides, the gap in r²SCAN with a U missed measured ones by 0.5 eV on average, and was about as often too wide as too narrow.", "r²SCAN+U can choose the wrong magnetic order, or give one to a crystal that really has none."], "structure": {"cell": {"a": 5.023, "c": 14.259}, "sites": [["Mn", "3a", 0, 0, 0], ["Mn", "3a", 0, 0, 0.2052], ["Mn", "3a", 0, 0, 0.4805], ["Ge", "3a", 0, 0, 0.6836], ["O", "9b", 0.0159, 0.6316, 0.2657], ["O", "9b", 0.0429, 0.3437, 0.7487]], "relaxed_in": "r²SCAN+U (U = 1.7 eV on Mn)", "starting_structure": "a calculated one from the Alexandria database"}, "values": {"filled_shells": {"Mn 3d": {"electrons_per_atom": 5.0, "centre_eV": -3.31, "lower_mark_eV": -6.2, "upper_mark_eV": -0.8}, "Ge 4s": {"electrons_per_atom": 0.6, "centre_eV": -8.62, "lower_mark_eV": -9.1, "upper_mark_eV": -5.1}, "Ge 4p": {"electrons_per_atom": 0.9, "centre_eV": -5.88, "lower_mark_eV": -7.0, "upper_mark_eV": -3.1}, "O 2p": {"electrons_per_atom": 5.1, "centre_eV": -4.05, "lower_mark_eV": -6.8, "upper_mark_eV": -1.6}}, "shares_within_0.3_eV_of_the_valence_band_top_percent": {"O 2p": 48, "Mn 3d": 48, "the rest": 3}, "shares_within_0.3_eV_of_the_conduction_band_bottom_percent": {"Mn 3d": 52, "O 2p": 39, "Ge 4p": 1, "the rest": 7}, "shares_of_the_highest_filled_state_percent": {"O 2p": 51, "Mn 3d": 46, "the rest": 3}, "shares_of_the_lowest_empty_state_percent": {"Mn 3d": 52, "O 2p": 37, "Ge 4p": 2, "the rest": 9}, "other_spins_edge_below_the_valence_band_top_eV": 0.28, "other_spins_edge_above_the_conduction_band_bottom_eV": 0.9, "top_and_bottom_have_opposite_spins": false}, "ground_state": {"method": "r²SCAN+U", "program": "our DFT code", "energy_above_hull_meV_per_atom": 25, "magnetic_order": "ferrimagnetic"}, "run_times": {"this_property": ["Our DFT code, r²SCAN+U single point with density of states (10 atoms, 6×6×6 k-mesh, 13×13×13 k-mesh for the density of states, spin-polarised): 46 s on 16 vCPUs (AMD EPYC)."]}}